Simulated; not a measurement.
{"formula": "CrMoSe4", "space_group": "P-6m2", "property": "lattice thermal conductivity", "of": {"temperature_K": 300}, "method": {"name": "the phonons' Boltzmann equation with three-phonon, four-phonon and isotope scattering but none by electrons or spins, and wave-like tunnelling between branches, on forces from r²SCAN+rVV10", "program": "The DFT code, phono3py 4.13 and FourPhonon 1.3, with our own scripts for the force constants", "known_error": "In our test on six metals, against the lattice's part in published calculations that have the electrons' scattering, three came within 15% and three were about 2 to 4 times too high, and four carbides and nitrides that we checked for their high values were 4 to 9 times too high."}, "notes": ["Cr and Mo are ordered here on sites with like surroundings, over which a real sample may mix them at random. The conductivity is the ordered model's. Scattering by disorder is left out, so the disordered alloy's may be several times lower, above all where it mixes unlike masses.", "The conductivity is a mean over directions, for the perfect lattice as it is at 0 K, whether or not that survives to this temperature.", "The force constants were fitted to the forces in 32 randomly displaced supercells, without the long-range forces of Born charges, which need a gap.", "Across weak bonds the value is the least sure: in three layered crystals, other random supercells moved it by 11 to 24%, and the ratio of the best direction to the worst by up to 37%.", "The strongest bonds set the cubic forces' share, which says little of a loosely held atom.", "The carriers' medians are weighted by the heat that each mode carries, and that of the free path needn't be the product of the other two. These medians follow whichever modes still carry the heat, so more scattering can raise them.", "The carriers' speed along a direction is only its part that way, and the figures that name no direction are of the mean.", "Branches are counted from the lowest at each wavevector.", "The phonons' mesh has 2,205 wavevectors, and a listed mode's share of the heat is that of all its equivalent wavevectors together. The modes nearest Γ also stand for the longer waves that the mesh misses, so their shares, and those of the lowest frequencies, depend on the mesh.", "The grains' walls are taken to scatter every phonon. The values by axis within one grain include tunnelling.", "An element's sites are numbered in the order in which the structure lists them.", "The heat capacity and the diffusivity too are the vibrations' alone.", "The supercells' electrons are smeared by 0.2 eV, which weakens any anomaly that comes from the Fermi surface.", "Wavevectors q are in the reciprocal axes of the conventional cell.", "The remaining notes are on the crystal's structure and ground state.", "r²SCAN+rVV10 can give a metal moments that are too large, or that the real one lacks, and can choose the wrong order."], "caution": "Some of these results are doubtful; see the notes after them.", "values": {"conductivity_W_per_m_K": 27, "conductivity_by_axis_W_per_m_K": {"a": 40, "b": 40, "c": 1.1}, "isotopically_pure_conductivity_W_per_m_K": 29, "conductivity_in_100_nm_grains_W_per_m_K": 13, "conductivity_by_axis_within_one_100_nm_grain_W_per_m_K": {"a": 20, "b": 20, "c": 0.43}, "frequency_below_which_heat_is_carried_in_100_nm_grains_cm-1": {"50%": 82, "90%": 129}, "percent_of_heat_by_the_lowest_three_branches_in_100_nm_grains": 49, "lattice_thermal_diffusivity_mm2_per_s": 15, "isochoric_heat_capacity_MJ_per_m3_K": 1.85, "heat_carriers": {"median_free_path_nm": 100, "median_speed_km_per_s": 2.7, "median_lifetime_ps": 27, "percent_of_heat_capacity_that_carries_half_the_heat": 4.3}, "heat_carriers_along_the_best_direction": {"median_speed_km_per_s": 2.3, "median_lifetime_ps": 27, "percent_of_heat_capacity_that_carries_half_the_heat": 2.6}, "heat_carriers_along_the_worst_direction": {"median_speed_km_per_s": 1.1, "median_lifetime_ps": 75, "percent_of_heat_capacity_that_carries_half_the_heat": 0.09}, "frequency_below_which_heat_is_carried_cm-1": {"50%": 65, "90%": 118}, "percent_of_heat_by_frequency_cm-1": {"0 to 20": 5, "20 to 40": 19, "40 to 60": 21, "60 to 80": 17, "80 to 100": 17, "100 to 120": 11, "120 to 140": 6, "over 140": 4}, "percent_of_heat_by_branch": {"1": 19, "2": 17, "3": 12, "4": 19, "5": 15, "6": 15, "7 to 18": 3}, "modes_that_carry_the_most_heat": [{"branch": 4, "at": "q = (1/21, 0, 1/5)", "equivalent_wavevectors": 12, "frequency_cm-1": 27, "speed_km_per_s": 4.2, "lifetime_ps": 140, "percent_of_heat": 2.8}, {"branch": 4, "at": "q = (1/21, 0, 0)", "equivalent_wavevectors": 6, "frequency_cm-1": 26, "speed_km_per_s": 4.5, "lifetime_ps": 200, "percent_of_heat": 2.6}, {"branch": 2, "at": "q = (1/21, 0, 0)", "equivalent_wavevectors": 6, "frequency_cm-1": 16, "speed_km_per_s": 2.8, "lifetime_ps": 240, "percent_of_heat": 1.2}, {"branch": 2, "at": "q = (1/21, 0, 1/5)", "equivalent_wavevectors": 12, "frequency_cm-1": 17, "speed_km_per_s": 2.6, "lifetime_ps": 120, "percent_of_heat": 1.1}, {"branch": 5, "at": "q = (1/21, 0, 2/5)", "equivalent_wavevectors": 12, "frequency_cm-1": 30, "speed_km_per_s": 3.4, "lifetime_ps": 78, "percent_of_heat": 1.0}, {"branch": 6, "at": "q = (1/21, 1/21, 2/5)", "equivalent_wavevectors": 12, "frequency_cm-1": 50, "speed_km_per_s": 4.6, "lifetime_ps": 45, "percent_of_heat": 0.9}, {"branch": 6, "at": "q = (1/21, 1/21, 1/5)", "equivalent_wavevectors": 12, "frequency_cm-1": 51, "speed_km_per_s": 4.5, "lifetime_ps": 39, "percent_of_heat": 0.8}, {"branch": 4, "at": "q = (2/21, 1/21, 2/5)", "equivalent_wavevectors": 24, "frequency_cm-1": 48, "speed_km_per_s": 2.9, "lifetime_ps": 44, "percent_of_heat": 0.8}], "heat_capacity_weighted_anharmonic_linewidth_percent_of_frequency": 0.54, "cubic_forces_at_classical_thermal_displacements_percent_of_harmonic": 14, "four_phonon_percent_of_heat_carrying_phonons_scattering": 4, "tunnelling_percent_of_conductivity": 0}, "structure": {"cell": {"a": 3.309, "c": 13.032}, "sites": [["Cr", "1a", 0, 0, 0], ["Mo", "1b", 0, 0, 0.5], ["Se", "2h", "1/3", "2/3", 0.1202], ["Se", "2i", "2/3", "1/3", 0.373]], "relaxed_in": "r²SCAN+rVV10", "starting_structure": "a calculated one, made by putting other elements into a structure from the Materials Project or the Crystallography Open Database and relaxing it with the learned potential PET-OMat"}, "ground_state": {"method": "r²SCAN+rVV10", "program": "dft", "energy_above_hull_meV_per_atom": 79, "magnetic_order": "antiferromagnetic"}, "notes_on_the_results": {"notes": ["The forces are those of the antiferromagnetic state that was calculated, at 0 K. Its spins then have less symmetry than the crystal, so the fit averages the force constants over their domains, and misses the harmonic forces by 3.5%. Heat that the spins carry is left out, and so is their scattering of phonons. That scattering would lower the lattice's part, above all where the spins are disordered.", "In r²SCAN+rVV10 the crystal has no gap, or one of under 0.1 eV. Heat that electrons carry, which is most of a good metal's, is left out, and so is their scattering of phonons. In our test, InAs, InSb and black phosphorus, whose calculated gaps are under 0.1 eV, came within 13% of their measured conductivities. Cu, TiC and θ-TaN came within 15% of the lattice's part in published calculations that have that scattering, but W was 4 times as high. Al was about 2 to 3.5 times as high as published even without it. TiN, HfN, TaC and NbC, which were checked for their high values, were 4 to 9 times as high as published lattice parts.", "The conductivity would be 6% higher without four-phonon scattering, and 21% lower in the relaxation-time approximation.", "Our own correction for the longest sound waves, which phono3py's mesh samples poorly, gives 4% of the conductivity.", "By the fitted force constants, the lowest optical mode at Γ is 20 cm⁻¹, moving the atoms mostly perpendicular to c, with 69% of its kinetic energy on Se (41% on Se1 and 28% on Se2), 17% on Mo and 14% on Cr; and the lowest mode of the waves that double the cell, at A, is 13 cm⁻¹, moving the atoms mostly perpendicular to c, with 62% of its kinetic energy on Se (62% on Se2) and 38% on Mo. Under 40 cm⁻¹ the fit can be off by tens of cm⁻¹, and can hide a weak instability. A mode can be low because its atoms are heavy, so these shares needn't show which atom is held most loosely.", "A separate calculation of its harmonic spectrum, by frozen waves, found no imaginary mode at its own wavevectors.", "The remaining notes are on the crystal's structure and ground state.", "The crystal's relaxation moved far from the starting structure.", "The crystal's relaxation began in space group Amm2 with 6 atoms in the primitive cell, and ended within 0.03 Å of the higher symmetry of space group P-6m2.", "The ground state's bands, in r²SCAN+rVV10, touch or overlap only slightly, and that functional can close a real gap."]}, "run_times": {"this_property": ["Drawing of randomly displaced supercells: 1 s on 4 vCPUs (Intel Xeon).", "r²SCAN+rVV10 single point, 34 runs (spin-polarised): from 1.7 min (72 atoms, 12 k-points) to 6.4 min (120 atoms, 16 k-points) on 16 vCPUs (AMD EPYC), summing to 2.3 h.", "r²SCAN+rVV10 single point, 2 runs (120 atoms, 36 k-points, spin-polarised): 9.4 to 11 min each on 32 vCPUs (Intel Xeon).", "phono3py and FourPhonon, phonon Boltzmann transport with three-phonon scattering and randomly sampled four-phonon processes, after a fit of force constants to given forces (6 atoms, 2,205 three-phonon q-points): 4.4 min on 16 vCPUs (Intel Xeon).", "Together these used 49 vCPU-hours."]}}